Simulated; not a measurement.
{"property": "adsorption energy", "adsorbate": "SiCl2", "adsorbate_name": "silicon dichloride", "adsorbate_formula": "Cl2Si", "surface": "bare Ir(111)", "series": ["Adsorption of SiCl2 on the close-packed faces of bare metals, changing the metal"], "definition": "The energy of the slab with one adsorbate, less those of the relaxed clean slab and the free adsorbate, so that a negative one means binding. It has no zero-point, thermal or spin–orbit term.", "method": "Plane-wave PAW DFT, with a dipole correction and Gaussian smearing of 0.2 eV, extrapolated to none. r²SCAN+rVV10 relaxed the slabs at a cutoff of 570 eV with a shifted 2×2 mesh, and their energies are single points with a shifted 3×3 mesh. rev-vdW-DF2 and vdW-DF2 each relaxed the lowest structure and its references again, with no search of its own (so a looser form may be lower in it) and with the slab scaled to its own lattice, at 510 eV (570 for vdW-DF2). The free adsorbate is in a box, at Γ with 0.01 eV of smearing. The DFT code's cutoffs are the middle of a smooth edge, and its single points have its search for lower electronic states. The slab's runs have no spin.", "slab": "The slab was cut from the bulk crystal, with 4 atomic layers. The lowest 2 are held at the bulk's places. Its cell has 64 Ir, and one adsorbate on one side, which is 0.98 per nm².", "search": "The learned potential PET-MAD with D3 and another learned potential proposed poses from 208 starts and 24 further moves. DFT took a few steps in 11 trials, and went on to relax 3. The search was for the whole molecule, and didn't look for its reactions, whose products may lie much lower. Starts were put in contact, so a barrier may lie between the gas and a structure here.", "known_errors": "Against 21 measured energies of atoms, CH₃, CO and NO on late transition metals, most at a higher coverage than ours, r²SCAN+rVV10 failed our check. It missed them by 0.55 eV on average (23% of their mean), always binding too strongly, and changes between like cases by 0.14 eV (38%). The other methods' errors in the energies were 20% in rev-vdW-DF2, 8% in vdW-DF2 and 8% in RPBE. For CO and NO alone r²SCAN+rVV10's error was 51%, and it put CO on another site on 4 of 5 metals where it is measured on top. None of those adsorbates had Cl or Si. Against the RPA on its own structures, on Cu, Ru, Mo and TiN, r²SCAN+rVV10 bound molecules more strongly by 0.42 eV on average (44%, in 38 cases), and atoms and radicals by 0.45 eV (12%, in 17). rev-vdW-DF2 did so by 21% and 13%. In 70 random cases, two searches that were at least as thorough as this one differed by over 0.05 eV in five (by up to 1.2 eV, or about 50%), and in a sixth only one of them found a minimum with the molecule whole. So a lower structure is missed in a few per cent or more. In 25 cases, 1.3 to 2 times the area moved the energy by 0.02 eV on average (1%), and 0.19 at most. On ten metallic faces two more held layers moved CO's and O's energies by 0.06 eV on average (2%), and by 0.13 at most. ", "adsorption_energy_eV": {"r²SCAN+rVV10": -3.99, "rev-vdW-DF2": -3.4, "vdW-DF2": -2.46}, "agreement": "The 3 functionals agree on the sign. They span 1.53 eV, or 38% of r²SCAN+rVV10's value.", "lower_product_from_another_start": {"about": "So in r²SCAN+rVV10 the whole adsorbate is at best metastable. The barrier to this wasn't calculated and may be high, and other products may lie lower.", "binding": "It is split into ClSi (bonded to the surface's Ir) and Cl (bonded to the surface's Ir). Within the adsorbate 1 Si–Cl bond opened.", "energy_from_the_same_zero_eV": {"r²SCAN+rVV10": -4.18, "rev-vdW-DF2": -3.56, "vdW-DF2": -2.46}}, "in_r²SCAN+rVV10": {"geometry": {"about": "A bond here is a distance within 0.4 Å of the sum of two covalent radii, or 0.3 Å with H.", "binding": "Its Si is bonded to 3 Ir of the surface; 1 of its Cl is bonded to 1 Ir of the surface.", "bonds_to_the_surface": {"adsorbate Si (which had bonds to 2 Cl) to surface Ir": {"ang": [2.3, 2.3, 2.89], "bond_index_ICOBI": [0.64, 0.64, 0.11]}, "adsorbate Cl (which had bonds to 1 Si) to surface Ir": {"ang": [2.55], "bond_index_ICOBI": [0.24]}}, "height_of_its_lowest_Si_over_the_outermost_Ir_ang": 1.88, "its_most_changed_bonds_free_and_adsorbed_ang": {"Si–Cl": [[2.079, 2.165], [2.08, 2.041]]}, "angles_free_and_adsorbed_deg": {"at its bonded Si": [[101.5], [103.1]]}, "largest_move_in_the_slab_but_for_H_ang": {"Ir": 0.11}, "shortest_distance_to_its_periodic_images_ang": 8.33}, "parts_of_the_energy_eV": {"straining_the_slab": 0.2, "straining_the_adsorbate": 0.06, "joining_the_two_in_those_shapes": -4.25}, "rVV10's_term_within_the_whole_eV": -0.44, "bader_charges_e": {"net_on_the_adsorbate's_atoms": 0.9, "at_its_closest_bonds_before_and_after": {"adsorbate Cl (which had bonds to 1 Si)": [-0.76, -0.64], "adsorbate Si (which had bonds to 2 Cl)": [1.51, 2.29], "surface Ir": [-0.07, -0.56]}}, "dipole_of_the_free_adsorbate_debye": 0.78, "work_function_clean_and_covered_eV": [5.63, 5.49], "d_band_centre_of_the_clean_site_from_the_fermi_level_eV": {"Ir": -2.32}, "vibrations": {"about": "Harmonic and unscaled. The slab is fixed but for atoms bonded to the adsorbate (unless 6.5 or more times as heavy as their partner), so some modes are partly the slab's. The zero-point change is with all of it fixed. The adsorbed list has only modes with over 12% of their kinetic energy on the adsorbate. Modes against the surface are rough, and those under 100 cm⁻¹ aren't listed.", "free_per_cm": [509, 504, 197], "adsorbed_per_cm": [597, 412, 278, 263, 167, 125, 113], "change_of_zero_point_energy_on_adsorption_eV": 0.05}, "structure": {"about": "In Å, from the slab's nearest atom, with z along the outward normal.", "cell_ang": [[10.844, 0.0, 0.0], [-5.422, 9.391, 0.0], [0.0, 0.0, 28.0]], "adsorbate": ["Si -0.56 -1.31 1.81", "Cl 1.20 -2.33 2.53", "Cl -1.51 -0.76 3.52"], "nearest_atoms_of_the_slab": ["Ir 0.00 0.00 0.00", "Ir -1.42 -2.46 0.00", "Ir 1.39 -2.44 -0.01", "Ir -2.75 -0.05 -0.08", "Ir 2.72 -0.05 -0.09", "Ir -0.02 -4.79 -0.09", "Ir 4.07 -2.41 -0.09", "Ir 2.71 -4.78 -0.09", "Ir -0.02 -1.63 -2.23", "Ir -1.37 2.30 -0.09"]}}, "as_the_other_functionals_relaxed_it": {"rev-vdW-DF2": {"lattice_longer_by_percent": 0.6, "binding": "Its Si is bonded to 2 Ir of the surface; 1 of its Cl is bonded to 1 Ir of the surface.", "bond_from_its_Si_to_Ir_ang": 2.32}, "vdW-DF2": {"lattice_longer_by_percent": 4.0, "binding": "Its Si is bonded to 2 Ir of the surface.", "bond_from_its_Si_to_Ir_ang": 2.39}}, "orbital_levels_from_the_vacuum_eV": {"about": "An empty level within 1.2 eV of the vacuum is left out.", "r²SCAN+rVV10": {"free_adsorbate": {"highest_filled": -6.88, "lowest_empty": -3.58}}}, "runs_below": "They are those on the slab with its adsorbate, and any that ran out of memory. The references' had like inputs, and are left out with their warnings. The first steps were stopped after six on purpose, which the DFT code can call a failure.", "run_times": ["relaxations with a learned potential, and not DFT (67 atoms): 15 s on one shared H100.", "search for poses with the learned potential PET-MAD-S 1.6.0 and D3 (67 atoms): 350 s on 16 vCPUs (Intel Xeon).", "r²SCAN+rVV10 first steps from several poses in the DFT code, 4 runs (67 atoms): 181 to 636 s each on 8 vCPUs (AMD EPYC).", "r²SCAN+rVV10 relaxation, 2 runs (67 atoms): 198 to 220 s each on 8 vCPUs (AMD EPYC, Intel Xeon).", "r²SCAN+rVV10 forces at displaced structures, for vibrations, in the DFT code (67 atoms): 3,608 s on 8 vCPUs (Intel Xeon).", "r²SCAN+rVV10 single point, 2 runs (67 atoms): 908 to 1,123 s each on 8 vCPUs (Intel Xeon).", "rev-vdW-DF2 relaxation, 2 runs (67 atoms): 195 to 242 s each on 8 vCPUs (Intel Xeon).", "rev-vdW-DF2 single point, 2 runs (67 atoms): 81 to 362 s each on 8 vCPUs (AMD EPYC, Intel Xeon).", "vdW-DF2 relaxation, 2 runs (67 atoms): 311 to 312 s each on 8 vCPUs (AMD EPYC).", "vdW-DF2 single point, 2 runs (67 atoms): 103 to 110 s each on 8 vCPUs (AMD EPYC)."]}